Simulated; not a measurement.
{"formula": "LaP3O9·3H2O", "space_group": "P-6", "property": "electronic permittivity and Born charges", "method": {"name": "HSE06 perturbation theory, with the ions held, on the structure from r²SCAN", "program": "dft", "known_error": "In our tests of HSE06 on 19 crystals without moments, the electronic permittivity was typically 2% from the measured one, and at worst 35% too low, but no tested crystal was molecular or hydrogen-bonded."}, "notes": ["The indices and the reflectance, at normal incidence, hold well below the gap and above the vibrations, and the polarisability is by Clausius and Mossotti's relation. A single permittivity is a mean over directions, and the single index and the reflectance follow from the mean electronic permittivity. The principal indices are listed lowest first, and the birefringence is their spread.", "Tensors have x along a and y in the plane of a and b, and a Born tensor is that of the atom at its site's listed position, with a row for each direction of the field. An element's sites are numbered in the structure's order.", "The structure's stability wasn't tested in HSE06.", "The remaining notes are on the crystal's structure and ground state.", "The gap in r²SCAN is typically 20 to 30% too narrow, by our tests."], "values": {"electronic_permittivity": 2.46, "refractive_index": 1.57, "principal_refractive_indices": [1.551, 1.551, 1.602], "birefringence": 0.051, "reflectance_below_the_gap": 0.049, "electronic_polarisability_Å3_per_formula_unit": 18.8, "electronic_permittivity_tensor": [[2.41, 0, 0], [0, 2.41, 0], [0, 0, 2.57]], "born_charges_e": [{"site": "La", "mean": 4.27, "tensor": [[3.99, 0.24, 0], [-0.24, 3.99, 0], [0, 0, 4.82]]}, {"site": "H", "mean": 0.5, "tensor": [[0.47, -0.1, -0.19], [-0.07, 0.45, 0.15], [-0.16, 0.13, 0.59]]}, {"site": "P", "mean": 3.59, "tensor": [[4.05, 0.15, 0], [0.41, 3.16, 0], [0, 0, 3.57]]}, {"site": "O1", "mean": -1.01, "tensor": [[-0.92, 0.24, 0], [0.19, -1.09, 0], [0, 0, -1.01]]}, {"site": "O2", "mean": -1.71, "tensor": [[-2.97, 0.68, 0], [0.55, -1.23, 0], [0, 0, -0.94]]}, {"site": "O3", "mean": -1.65, "tensor": [[-1.49, -0.31, -0.68], [-0.3, -1.25, -0.27], [-0.53, -0.21, -2.2]]}]}, "structure": {"cell": {"a": 6.699, "c": 6.183}, "sites": [["La", "1a", 0, 0, 0], ["H", "6l", 0.0411, 0.497, 0.1233], ["P", "3k", 0.3877, 0.2807, 0.5], ["O", "3j", 0.0335, 0.4043, 0], ["O", "3k", 0.476, 0.0988, 0.5], ["O", "6l", 0.2687, 0.2636, 0.2921]], "relaxed_in": "r²SCAN", "starting_structure": "a measured one from the Crystallography Open Database"}, "ground_state": {"method": "r²SCAN", "program": "dft", "energy_above_hull_meV_per_atom": 32, "magnetic_order": "none"}, "run_times": {"this_property": ["HSE06 single point (22 atoms, 3×3×3 k-mesh): 21 s on 16 vCPUs (Intel Xeon).", "HSE06 DFPT permittivity and Born charges with their ground state (22 atoms, 3×3×3 k-mesh, further k-points of its own for the field's response): 72 s on 16 vCPUs (Intel Xeon).", "Together these used 25 vCPU-minutes."]}}